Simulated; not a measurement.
{"formula": "Cs2YHg3F12", "space_group": "R-3m", "property": "optical response and colour of a metal", "method": {"name": "r²SCAN", "program": "dft", "known_error": "In our tests on 21 metals, its reflectance near 633 nm missed the measured one by 4 percentage points in the median, but by 19 to 28 in copper, TiN and AuAl₂, and in an earlier test by 38 in VN."}, "notes": ["The spectrum is that of independent particles, without local fields or spin–orbit coupling. The free electrons' damping isn't calculated, but taken as 0.1 eV. The transitions between bands are smeared by 0.1 eV, and their lifetimes, which would smooth peaks and dips, are left out.", "A reflectance is a flat surface's at normal incidence, and the colour is that of its mirror reflection in daylight. They and ε are means over polarisations. The film is free-standing and has that mean ε, and the sunlight is AM1.5G. The sphere is far smaller than the wavelength, and a value for a range is a mean over photon energy.", "The lowest plasmon is taken as the first energy at which ε₁ rises through zero with an ε₂ under 2, or under 5 if that zero is sharp. The strongest peak of energy loss can lie far higher."], "caution": "The crystal's structure or ground state is in some doubt; see the notes after the results.", "structure": {"cell": {"a": 8.117, "c": 20.818}, "sites": [["Cs", "6c", 0, 0, 0.3264], ["Y", "3a", 0, 0, 0], ["Hg", "9d", 0.5, 0, 0.5], ["F", "18h", 0.1225, 0.8775, 0.1966], ["F", "18h", 0.1297, 0.8703, 0.9432]], "relaxed_in": "r²SCAN", "starting_structure": "a calculated one from the Alexandria database"}, "values": {"unscreened_plasma_energy_of_free_electrons_eV": 1.32, "least_unscreened_plasma_energy_over_polarisations_eV": 0.04, "polarisation_of_plasmon_and_onset": "across c", "lowest_plasmon_eV": 1.25, "interband_onset_eV": 0.45, "width_of_clear_window_above_plasmon_eV": 4.05, "reflectance_percent": {"450 nm": 4, "550 nm": 5, "633 nm": 3, "650 nm": 3}, "permittivity_at_633_nm": {"ε1": 2.1, "ε2": 0.12}, "interband_ε2": {"0.5 eV": 1.5, "0.75 eV": 3.3, "1 eV": 0.28, "1.25 eV": 0.05, "1.5 eV": 0.01, "2 eV": 0.11, "3 eV": 0.31, "5 eV": 0.36}, "colour_CIELAB": {"L*": 25, "a*": -8, "b*": 2, "C*": 8}, "sunlight_absorbed_by_an_opaque_piece_percent": 86, "daylight_through_a_10_nm_film_percent": 96, "width_of_hyperbolic_range_eV": 0.38, "absorption_of_a_small_sphere_in_water_um2_per_um3": {"400 to 700 nm": 3.3, "700 to 1350 nm": 5.5}, "mean_interband_ε2_from_800_to_2500_nm": 1.2}, "ground_state": {"method": "r²SCAN", "program": "dft", "energy_above_hull_meV_per_atom": 70, "magnetic_order": "none"}, "notes_on_the_results": {"notes": ["The free electrons' plasma energy is 1.32 eV (1.6 across c and 0.0 along c). The plasmon is given for light polarised across c, where the crystal conducts best. With the transitions between bands, the lowest plasmon lies at 1.25 eV, where that polarisation's ε₁ rises through zero and ε₂, with the free electrons' part, is 0.21. By axis, the lowest plasmons are: 1.25 eV across c and none under 8 eV along c.", "Up to 8 eV, the mean ε₂ of the transitions between bands has local peaks of 3.8 at 0.7 eV, 0.65 at 2.6 eV, 0.54 at 4.6 eV and 1.2 at 5.5 eV. For light polarised across c, the ε₂ of the transitions between bands first reaches 1 at 0.45 eV. It stays under 1 from the plasmon up to 5.30 eV, which is a clear window of 4.05 eV.", "At 633 nm, depending on the polarisation, it reflects 2% across c and 5% along c, a contrast of 3 points.", "Between 0.5 and 5 eV, a small sphere of it in water absorbs with its most prominent peak at 0.94 eV, where its cross-section for each volume is 44 μm² per μm³ and ε is −3.0 + 1.3i for the polarisation that absorbs most. The sphere's plasmon needs ε₁ near −3.5 and a small ε₂.", "From 0.82 eV to 1.20 eV the crystal is hyperbolic: ε₁ is negative for one polarisation and positive for another, and in both larger in size than ε₂. The loss matters least at 1.04 eV, where ε is −1.6 + 0.46i across c and 2.4 + 0.02i along c. Its lower end is set by the negative ε₁, and just beyond it ε is −4.1 + 4.1i across c. Its upper end is set by the negative ε₁, and just beyond it ε is −0.20 + 0.23i across c.", "The remaining notes are on the crystal's structure and ground state.", "The ground state's Fermi level lies about 0.4 eV below a gap of about 2.5 eV, with 1 hole between them for every 18 atoms.", "By the formula's charges, there are holes on its Hg or its anions, which r²SCAN may spread too far. So the real crystal may have moments or a gap, as most other salts with such holes do in our calculations."]}, "run_times": {"this_property": ["r²SCAN single point with independent-particle optics (18 atoms, 196 k-points, 204 bands, k·p interpolation between the k-points): 54 s on 16 vCPUs (Intel Xeon)."]}}